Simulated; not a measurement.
{"formula": "AgCdInSe3", "space_group": "Cm", "property": "point defect", "of": {"defect": "Cd on Ag's site"}, "method": {"name": "HSE06 supercell at one k-point, with the atoms held where r²SCAN+rVV10 left them after a search in PBEsol, and corrected for its size", "program": "VASP 6.6.1, with our DFT code for the band gap and the permittivities, and pydefect 0.10.1 for the correction", "known_error": "This sort of defect wasn't checked systematically, but donors' levels deeper than 0.1 eV were 0.3 eV from measured ones on average, and anion vacancies' 0.5 eV."}, "notes": ["A shallow level's depth isn't the hybrid's own, since the model takes its mass and permittivity from the study in r²SCAN.", "The remaining notes are on the crystal's structure and ground state.", "r²SCAN+rVV10 puts Cu's and Ag's filled d levels too high, so such a compound's gap is typically 0.6 to 1.1 eV too narrow, and can close."], "caution": "Some of these results are doubtful; see the notes after them.", "values": {"host_band_gap_eV": 0.74, "stable_charges": [1, 0], "transition_levels": [{"charges": "+1/0", "above_valence_band_eV": 0.73, "below_conduction_band_eV": 0.01, "kind": "shallow donor"}]}, "structure": {"cell": {"a": 14.222, "b": 4.262, "c": 6.125, "beta": 115.62}, "sites": [["Ag", "2a", 0, 0, 0], ["Cd", "2a", 0.3344, 0, 0.3319], ["In", "2a", 0.6626, 0, 0.6458], ["Se", "2a", 0.1652, 0, 0.9042], ["Se", "2a", 0.4988, 0, 0.2459], ["Se", "2a", 0.831, 0, 0.5826]], "relaxed_in": "r²SCAN+rVV10", "starting_structure": "a calculated one, made by putting other elements into a structure from the Materials Project or the Crystallography Open Database and relaxing it with the learned potential PET-OMat"}, "ground_state": {"method": "r²SCAN+rVV10", "program": "our DFT code", "energy_above_hull_meV_per_atom": 14, "magnetic_order": "none"}, "notes_on_the_results": {"notes": ["Charges from +1 to −1 were calculated, in a supercell of 48 atoms whose images lie 10.5 Å apart. There, at one mean-value k-point, away from Γ, VASP relaxed ten defect structures with PBEsol, and then, with r²SCAN+rVV10, the best at each charge that the defect held. A relaxation stops, often at its first step in the second functional, once it is predicted to gain under 4 meV more in the first or 8 meV in the second, and that gain is counted. One that runs out of steps may have up to 50 meV left. The size correction (after Kumagai and Oba) uses a static permittivity of 10.0 to 11.1 by axis, from our DFT code's perturbation theory with r²SCAN. That functional gives this crystal a direct gap of only 0.22 eV, so the permittivity is a rough one, from a coarse k-mesh that avoids the points of high symmetry.", "VASP then ran HSE06 on two of the defect's structures and on the perfect cell, with the atoms held. Those are the states that were stable in r²SCAN or might become so, and the hybrid hasn't tested any other charge. The valence-band top is the perfect cell's highest level, moved by r²SCAN's step from its k-point to the true top, and the gap of 0.7 eV is HSE06's by our DFT code.", "As the Fermi level rises through the gap, the defect's charge goes from +1 to 0. (+1/0) is shallow: no deeper state of its electron was found, and a hydrogen-like model with a calculated band mass of 0.09 free-electron masses binds it by roughly 0.011 eV. No negative state was found to be stable in the gap.", "Counting from the valence-band top, the study from r²SCAN+rVV10's energies, in the same gap, has (+1/0) shallow, about 0.011 eV from the conduction-band bottom by a hydrogen-like model.", "At a charge of +1, it has 4 Se at 2.64 to 2.71 Å, where Ag had 4 Se at 2.61 to 2.66 Å.", "At a charge of −1 the extra electrons spread widely from each of the search's usual starting structures that settled in PBEsol, whose conduction band lies too low. So four distorted starting structures were relaxed again at a k-point where that band lies 0.16 eV higher. None gave a settled structure with those electrons localised in the gap. A DX centre isn't ruled out.", "With so narrow a gap in r²SCAN the bands are far from parabolic, so the band mass is rough, and so is a shallow level's depth. Only the nearest neighbours are listed, so longer bonds may be left out."]}, "run_times": {"this_property": ["Our DFT code, r²SCAN single point, 2 runs (6 atoms): 9 s (60 k-points) and 12 s (243 k-points) on 4 vCPUs.", "Our DFT code, r²SCAN single point with band energies, 4 runs (6 atoms, 135 k-points): from 10 s (bands at 5 k-points) to 32 s (bands at 205 k-points) on 4 vCPUs, summing to 80 s.", "Our DFT code, HSE06 single point with band energies, 2 runs (6 atoms, 135 k-points): 2.5 min (bands at 1 k-point) and 3.6 min (bands at 5 k-points) on 16 vCPUs (AMD EPYC).", "Our DFT code, HSE06 single point (6 atoms, 135 k-points): 2.6 min on 16 vCPUs (AMD EPYC).", "Our DFT code, r²SCAN DFPT permittivity and Born charges with their ground state (6 atoms, 48 k-points): 3.6 min on 4 vCPUs (AMD EPYC).", "Our DFT code, r²SCAN DFPT Γ-point phonons with their ground state (6 atoms, 48 k-points): 4.3 min on 16 vCPUs (AMD EPYC).", "pydefect, finite-size charge corrections, 13 runs: 2 to 3 s each on 4 vCPUs, summing to 33 s.", "Its runs, timed or not, include those on the perfect crystal, and the semilocal search for the defect's structures."]}}